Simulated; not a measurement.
{"formula": "SrAg2ZnAl", "space_group": "Imm2", "property": "electric field gradients and quadrupole couplings", "method": {"name": "r²SCAN", "program": "dft", "known_error": "In our tests on 74 crystals, 83 quadrupole couplings of various elements lay typically 10% from the measured ones, and within 25% four times in five, though small ones can be far off."}, "notes": ["The gradients are for atoms at rest. Vzz is the tensor's principal value of largest size. A coupling is the size of eQVzz/h, for the isotope's tabulated quadrupole moment Q (Stone, IAEA, INDC(NDS)-0833, 2021). A site's number counts its element's sites in the structure's order."], "caution": "Some of these results are doubtful; see the notes after them.", "values": {"sites": {"Sr": {"Vzz_1e21_V_per_m2": -1.4, "asymmetry": 0.59, "isotope": "87Sr", "quadrupole_coupling_size_MHz": 10.3, "highest_NQR_line_MHz": 1.67}, "Ag1": {"Vzz_1e21_V_per_m2": 5.11, "asymmetry": 0.87}, "Ag2": {"Vzz_1e21_V_per_m2": 6.07, "asymmetry": 0.33}, "Zn": {"Vzz_1e21_V_per_m2": 2.59, "asymmetry": 0.14, "isotope": "67Zn", "quadrupole_coupling_size_MHz": 7.63, "highest_NQR_line_MHz": 2.28}, "Al": {"Vzz_1e21_V_per_m2": 1.15, "asymmetry": 0.97, "isotope": "27Al", "quadrupole_coupling_size_MHz": 4.08, "highest_NQR_line_MHz": 1.09}}}, "structure": {"cell": {"a": 4.465, "b": 4.372, "c": 11.231}, "sites": [["Sr", "2a", 0, 0, 0], ["Ag", "2a", 0, 0, 0.3864], ["Ag", "2b", 0, 0.5, 0.7424], ["Zn", "2a", 0, 0, 0.62], ["Al", "2b", 0, 0.5, 0.2471]], "relaxed_in": "r²SCAN", "starting_structure": "a calculated one from the Alexandria database"}, "ground_state": {"method": "r²SCAN", "program": "dft", "energy_above_hull_meV_per_atom": 72, "magnetic_order": "none"}, "notes_on_the_results": {"notes": ["At Al, a coarser mesh of k-points changes the gradient by 8%.", "By Löwdin's projections, Al's p orbital along the axis of Vzz holds 0.85 electrons, and the two across it 0.97 each on average. These counts move charge from anions to cations, so they compare only between sites with like neighbours, and to about 0.03 electron. In our tests an imbalance of under 0.2 electron followed the gradient poorly.", "At Sr, Ag1, Ag2 and Zn, a coarser mesh of k-points may change the gradient by up to a quarter, or by 0.04 × 10²¹ V/m² where it is small.", "Where the asymmetry is near 1, Vzz's sign and axis say little."]}, "run_times": {"this_property": ["r²SCAN single point with electric field gradients (5 atoms, 3,840 k-points): 23 s on 16 vCPUs (AMD EPYC).", "r²SCAN single point with electric field gradients (5 atoms, 1,600 k-points): 35 s on 4 vCPUs (AMD EPYC).", "r²SCAN single point (5 atoms, 864 k-points): 41 s on 4 vCPUs (Intel Xeon).", "Together these used 11 vCPU-minutes."]}}